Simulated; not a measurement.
{"formula": "NiCo2SiO4", "space_group": "Cm", "property": "lattice thermal conductivity", "of": {"temperature_K": 300}, "method": {"name": "the phonons' Boltzmann equation with three-phonon, four-phonon and isotope scattering but none by spins, and wave-like tunnelling between branches, on forces from r²SCAN+U", "program": "The DFT code, phono3py 4.13 and FourPhonon 1.3, with our own scripts for the force constants", "known_error": "In our test of r²SCAN near 300 K on 44 crystals that are bonded in three dimensions, it lay typically 13% above single crystals' measured values and 50% above polycrystals', and one in ten was off by a factor of 2. None of those was a metal or a magnet, or held hydrogen."}, "notes": ["The crystal is taken as perfectly ordered, and any mixing of its elements on one kind of site, as in a solid solution, would usually lower the conductivity, and greatly if their masses differ widely.", "The conductivity is a mean over directions, for the perfect lattice as it is at 0 K, whether or not that survives to this temperature.", "The force constants were fitted to the forces in 86 randomly displaced supercells, without the long-range forces of Born charges, for which the crystal's gap in r²SCAN+U is too narrow.", "The forces are those of the ferromagnetic state that was calculated, at 0 K. Heat that the spins carry is left out, and so is their scattering of phonons. That scattering would lower the lattice's part, above all where the spins are disordered. In our test at 300 K, MnF₂, MnO and MnTe, and NiO and Fe₂O₃ with a U, came out at 0.7 to 1.4 times their measured conductivities, but Cr₂O₃ at 3.4 times.", "The strongest bonds set the cubic forces' share, which says little of a loosely held atom.", "The carriers' medians are weighted by the heat that each mode carries, and that of the free path needn't be the product of the other two. These medians follow whichever modes still carry the heat, so more scattering can raise them.", "Branches are counted from the lowest at each wavevector.", "The phonons' mesh has 1,134 wavevectors, and a listed mode's share of the heat is that of all its equivalent wavevectors together. The modes nearest Γ also stand for the longer waves that the mesh misses, so their shares, and those of the lowest frequencies, depend on the mesh.", "Tunnelling between branches is in the conductivity, and is left out of the shares of the heat and of the medians.", "An element's sites are numbered in the order in which the structure lists them.", "The heat capacity and the diffusivity too are the vibrations' alone.", "Wavevectors q are in the reciprocal axes of the conventional cell.", "The remaining notes are on the crystal's structure and ground state.", "In our tests on oxides, the gap in r²SCAN with a U missed measured ones by 0.5 eV on average, and was about as often too wide as too narrow.", "r²SCAN+U can choose the wrong magnetic order, or give one to a crystal that really has none.", "With a U, an order of the d orbitals can distort a crystal far more than it really does."], "caution": "The crystal's structure or ground state is in some doubt; see the notes after the results.", "values": {"conductivity_W_per_m_K": 8.2, "conductivity_by_axis_W_per_m_K": {"a": 6.5, "b": 10, "c": 7.0}, "principal_conductivities_W_per_m_K": [6.4, 7.9, 10], "isotopically_pure_conductivity_W_per_m_K": 8.2, "conductivity_in_100_nm_grains_W_per_m_K": 5.6, "conductivity_by_axis_within_one_100_nm_grain_W_per_m_K": {"a": 4.5, "b": 7.1, "c": 4.4}, "frequency_below_which_heat_is_carried_in_100_nm_grains_cm-1": {"50%": 78, "90%": 167}, "percent_of_heat_by_the_lowest_three_branches_in_100_nm_grains": 79, "lattice_thermal_diffusivity_mm2_per_s": 3.0, "isochoric_heat_capacity_MJ_per_m3_K": 2.74, "heat_carriers": {"median_free_path_nm": 32, "median_speed_km_per_s": 2.9, "median_lifetime_ps": 9.7, "percent_of_heat_capacity_that_carries_half_the_heat": 1.4}, "frequency_below_which_heat_is_carried_cm-1": {"50%": 65, "90%": 147}, "percent_of_heat_by_frequency_cm-1": {"0 to 20": 5, "20 to 40": 14, "40 to 60": 23, "60 to 80": 20, "80 to 100": 16, "100 to 120": 6, "120 to 140": 3, "140 to 160": 3, "160 to 180": 3, "180 to 200": 1, "over 200": 5}, "percent_of_heat_by_branch": {"1": 33, "2": 26, "3": 26, "4": 2, "5": 2, "6": 2, "7 to 24": 9}, "modes_that_carry_the_most_heat": [{"branch": 3, "at": "q = (0, 1/9, 0)", "equivalent_wavevectors": 2, "frequency_cm-1": 45, "speed_km_per_s": 7.5, "lifetime_ps": 37, "percent_of_heat": 2.9}, {"branch": 3, "at": "q = (1/7, 1/9, 0)", "equivalent_wavevectors": 4, "frequency_cm-1": 58, "speed_km_per_s": 5.7, "lifetime_ps": 22, "percent_of_heat": 2.4}, {"branch": 3, "at": "q = (0, 1/9, 1/9)", "equivalent_wavevectors": 4, "frequency_cm-1": 65, "speed_km_per_s": 6.2, "lifetime_ps": 17, "percent_of_heat": 2.1}, {"branch": 3, "at": "q = (0, 0, 1/9)", "equivalent_wavevectors": 2, "frequency_cm-1": 50, "speed_km_per_s": 5.6, "lifetime_ps": 32, "percent_of_heat": 2.1}, {"branch": 3, "at": "q = (1/7, 0, −1/9)", "equivalent_wavevectors": 2, "frequency_cm-1": 46, "speed_km_per_s": 5.6, "lifetime_ps": 33, "percent_of_heat": 2.1}, {"branch": 3, "at": "q = (1/7, 1/9, −1/9)", "equivalent_wavevectors": 4, "frequency_cm-1": 62, "speed_km_per_s": 6.3, "lifetime_ps": 16, "percent_of_heat": 2.1}, {"branch": 2, "at": "q = (1/7, 1/9, −1/9)", "equivalent_wavevectors": 4, "frequency_cm-1": 34, "speed_km_per_s": 3.4, "lifetime_ps": 37, "percent_of_heat": 1.4}, {"branch": 2, "at": "q = (1/7, 0, 0)", "equivalent_wavevectors": 2, "frequency_cm-1": 19, "speed_km_per_s": 3.0, "lifetime_ps": 72, "percent_of_heat": 1.3}], "heat_capacity_weighted_anharmonic_linewidth_percent_of_frequency": 1.9, "cubic_forces_at_classical_thermal_displacements_percent_of_harmonic": 18, "four_phonon_percent_of_heat_carrying_phonons_scattering": 8, "tunnelling_percent_of_conductivity": 2}, "structure": {"cell": {"a": 6.549, "b": 6.372, "c": 5.204, "beta": 123.7}, "sites": [["Ni", "2a", 0, 0, 0], ["Co", "4b", 0.0847, 0.2164, 0.6304], ["Si", "2a", 0.5774, 0, 0.1342], ["O", "2a", 0.5216, 0, 0.4004], ["O", "2a", 0.8774, 0, 0.2982], ["O", "4b", 0.4594, 0.2029, 0.9044]], "relaxed_in": "r²SCAN+U (U = 2.4 eV on Ni and 2.3 eV on Co)", "starting_structure": "a calculated one from the Alexandria database"}, "ground_state": {"method": "r²SCAN+U", "program": "dft", "energy_above_hull_meV_per_atom": 286, "magnetic_order": "ferromagnetic", "kind_of_order_is_decided_in_this_method": false}, "notes_on_the_results": {"notes": ["The direction of the lowest principal value lies 16° from a.", "The conductivity would be 9% higher without four-phonon scattering, and 2% lower in the relaxation-time approximation.", "Our own correction for the longest sound waves, which phono3py's mesh samples poorly, gives 12% of the conductivity.", "The grains' walls are taken to scatter every phonon. The conductivity in grains includes 0.18 W/(m K) of tunnelling, which was calculated again with the walls' scattering added to the modes' widths. The values by axis within one grain include tunnelling.", "By the fitted force constants, the lowest optical mode at Γ is 126 cm⁻¹, with 40% of its kinetic energy on Co, 37% on Ni and 23% on O (20% on O3); and the lowest mode of the waves that double the cell, at q = (1/2, 1/2, 1/2), is 55 cm⁻¹, with 55% of its kinetic energy on Co, 28% on O (12% on O3) and 14% on Si. A mode can be low because its atoms are heavy, so these shares needn't show which atom is held most loosely.", "A separate calculation of its harmonic spectrum, by frozen waves, found no imaginary mode at its own wavevectors.", "The remaining notes are on the crystal's structure and ground state.", "The crystal's relaxation began in space group Fmm2 with 8 atoms in the primitive cell, and didn't keep that symmetry.", "The lowest calculated mixture of competing phases rests on the fitted energy of Ni, with which that metal's compounds are usually off by 0.1 eV for each of its atoms, and seldom by over 0.3. Alloys and other metal-rich compounds of Ni are left out in r²SCAN+U, and one of them might lower the mixture.", "The magnetic order is undecided, since an order that lay near or below parallel spins in rougher runs has no final run on this structure.", "The gap depends on the magnetic order: on the k-points of the final runs in r²SCAN+U, an order with opposed spins at +3.7 meV per Ni or Co atom has a gap about 0.7 eV wider than the given order's."]}, "run_times": {"this_property": ["Drawing of randomly displaced supercells: 2 s on 4 vCPUs (Intel Xeon).", "r²SCAN+U single point, 90 runs (spin-polarised): from 43 s (48 atoms, 3×3×3 k-mesh) to 7.9 min (80 atoms, 4×4×4 k-mesh) on 16 vCPUs (AMD EPYC), summing to 3.8 h.", "phono3py and FourPhonon, phonon Boltzmann transport with three-phonon scattering and randomly sampled four-phonon processes, after a fit of force constants to given forces (8 atoms, 1,134 three-phonon q-points): 4.8 min on 16 vCPUs (AMD EPYC).", "Together these used 61 vCPU-hours."]}}